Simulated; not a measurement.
{"material": "amorphous SiO₂/largely crystalline HfO₂ with an oxide layer of 75% B and 25% Sn", "family": "dipole layers between amorphous silica and largely crystalline hafnia", "design": {"dopant": "Sn", "codopant": "B", "share": 75}, "added_cations_1e14_per_cm2": {"B": 5.44, "Sn": 1.81}, "method": "Learned potentials made this structure. NEP89 quenched the two films, and PET-MAD relaxed them, and then, with every mass set to 25 u, melted the middle of the stack at 5000 K, held it at 3200 K for 4.5 ps, cooled it to 1400 K in 9 ps and then to 100 K, and relaxed it. r²SCAN at 500 eV (PAW, Γ point, dipole correction) then relaxed it for up to 12 steps, towards 0.12 eV/Å. Atoms tagged 0 stayed where the potentials put them, and those tagged 2 moved as one body. The undoped stacks' and crystalline oxides' values were calculated beforehand in the DFT code, with the same PAW files. A threshold shift is the vacuum step of a blank, which is the same stack with a layer of HfO₂, less this stack's.", "check_against_measurements": "This method missed its check: for six elements, differences between mean shifts were 0.32 V off, where 0.25 was allowed and predicting no change gives 0.44. That supports a large change's direction, and not its size. The other quantities are unchecked. No measured shift was compared for B. No measured shift was compared for Sn.", "limits": "There is no silicon channel, gate metal or fixed charge, and the layer was put at the interface by hand. The potentials have no explicit long-range electrostatics. PET-MAD's energies favour large dipoles more than r²SCAN's do, so it probably exaggerates differences between layers. The slab's free faces can set its gap. The melt's height is fixed by an assumed volume for each oxide, which the added thickness mostly repeats.", "note": "This is one small glass. Its step scatters from glass to glass by 0.6 to 1.2 V, depending on the layer, so only the mean of many is a prediction. A state's shares are as the DFT code divides it among the atoms, and another division would give other shares.", "zero_of_the_shifts": "The blank only adds HfO₂ to HfO₂, which should shift nothing, yet its vacuum step lies 0.26 ± 0.05 V from that of the stack with no layer, for an unknown cause. So the zero of these shifts is unsure by about that much, and those from the blank were mostly more negative than the measured ones. This layer's mean shift is negative from the blank and positive from the stack with no layer, so the calculation doesn't show which way it moves a threshold.", "threshold_shift_of_all_cells_V": {"mean": -0.013, "standard_error": 0.08, "cells": 111, "mean_from_the_stack_with_no_layer": 0.24}, "r2SCAN": {"vacuum_step_hafnia_less_silica_eV": -1.497, "slab_gap_eV": 2.901, "highest_filled_state_shares": {"Si": 0.01, "O": 0.95, "Hf": 0.02, "B": 0.02, "Sn": 0.0}, "lowest_empty_state_shares": {"Si": 0.02, "O": 0.5, "Hf": 0.07, "B": 0.0, "Sn": 0.4}, "threshold_shift_V": 0.249, "largest_force_left_eV_per_angstrom": 0.089, "dopants": {"B": {"effective_coordination_number": 3.26, "oxygen_bond_angstrom": 1.398, "share_of_its_oxygens_on_Si": 0.2, "share_of_its_oxygens_on_Hf": 0.7}, "Sn": {"effective_coordination_number": 4.87, "oxygen_bond_angstrom": 2.032, "share_of_its_oxygens_on_Si": 0.2, "share_of_its_oxygens_on_Hf": 0.7}}, "Si_O_Si_bridges": 43, "oxygens_on_one_Si": 10, "O_O_bonds": 0}, "structure_from_the_learned_potentials": {"cell_angstrom": [10.5, 10.5, 29.0], "elements": "Si O O O O O O Si O Si O O Si O Si Si O O O O O O O Si O Si Si Si O Si O O Si O Si O O O Si Si O O O O O O Si Si O O O O O O Si Si O O O O O Si Si O O O O Si O Si O Si Hf O O Hf O O Hf Hf Hf O O Hf O O Hf O O O O O O Hf Hf O O Hf O O O O O O O O Hf O O Hf O O Hf Hf O O Hf O O O O O O Hf O Hf O O O Hf O O O Hf Hf Hf Hf O O O O O Hf Hf O O O B O Sn O O O B O Sn O B O O O B B O B", "tags": "111010101010111010011001010101100011111010010110000111001101001101000001211112221112221121212212111211121112221221221211222121111212212121212222111111111111111111111", "positions_angstrom": [[4.539, 7.234, 15.025], [2.596, 10.25, 11.379], [3.433, 3.117, 14.451], [4.388, 4.452, 6.285], [2.473, 7.572, 11.934], [7.135, 4.186, 6.218], [2.497, 2.435, 12.072], [8.097, 5.47, 6.593], [8.853, 2.369, 9.988], [2.338, 1.19, 6.029], [6.421, 1.605, 9.987], [5.652, 2.505, 7.662], [5.7, 7.449, 9.875], [7.129, 6.688, 9.955], [6.861, 9.154, 11.993], [0.326, 8.301, 8.654], [10.406, 0.416, 10.424], [5.387, 7.601, 8.263], [7.51, 8.94, 7.196], [7.392, 2.298, 12.352], [3.271, 4.988, 12.432], [2.685, 3.723, 7.997], [7.8, 0.941, 7.787], [10.308, 2.024, 10.538], [9.202, 10.196, 5.641], [7.468, 2.592, 10.782], [0.176, 9.542, 5.972], [2.632, 3.646, 13.153], [9.549, 5.746, 5.893], [3.24, 1.245, 11.292], [8.221, 9.916, 11.534], [5.148, 8.707, 6.001], [6.307, 1.23, 8.434], [0.181, 9.492, 7.586], [1.784, 8.844, 11.223], [4.469, 7.086, 13.429], [9.54, 8.502, 9.652], [4.578, 6.63, 10.738], [7.316, 5.219, 9.319], [5.132, 10.328, 6.257], [7.392, 7.8, 12.697], [1.743, 5.409, 6.057], [5.978, 4.854, 8.499], [1.096, 4.004, 13.533], [0.517, 6.892, 7.864], [3.384, 1.728, 9.751], [3.69, 6.52, 12.104], [0.481, 6.482, 6.29], [0.49, 7.967, 5.504], [2.345, 2.781, 5.572], [3.814, 0.568, 5.712], [5.928, 8.854, 10.703], [1.621, 8.514, 9.629], [7.306, 4.195, 10.558], [2.765, 4.144, 6.427], [6.256, 7.944, 6.932], [5.015, 4.352, 16.189], [1.16, 6.182, 17.557], [8.501, 5.274, 8.169], [4.687, 1.205, 12.024], [6.557, 0.323, 5.594], [7.849, 10.387, 6.525], [4.942, 0.61, 13.48], [0.292, 8.937, 11.907], [1.267, 0.123, 5.4], [0.935, 2.661, 9.588], [5.297, 0.058, 7.883], [2.272, 2.344, 8.743], [1.971, 1.234, 7.613], [5.749, 4.013, 7.108], [7.004, 6.656, 6.313], [9.666, 9.557, 10.897], [10.122, 2.206, 23.165], [7.478, 0.318, 19.929], [4.726, 7.843, 18.671], [0.868, 5.44, 19.493], [9.611, 9.08, 19.245], [3.724, 3.954, 23.592], [2.281, 7.453, 22.07], [4.872, 5.702, 23.158], [7.542, 2.91, 14.241], [7.043, 9.354, 17.682], [6.038, 2.33, 17.431], [10.12, 5.705, 23.174], [6.122, 5.704, 21.573], [6.164, 0.452, 23.539], [8.74, 4.209, 18.222], [2.051, 0.524, 19.889], [8.972, 7.456, 23.6], [3.27, 6.765, 15.883], [8.975, 0.462, 23.6], [3.292, 3.179, 17.96], [8.973, 3.953, 23.595], [4.871, 9.2, 23.164], [1.581, 2.044, 18.566], [0.871, 9.198, 21.588], [4.755, 0.463, 16.673], [4.196, 2.527, 16.227], [2.348, 3.929, 19.907], [0.915, 3.956, 23.538], [4.847, 3.728, 19.716], [8.406, 6.466, 14.356], [7.317, 4.122, 19.827], [3.399, 9.202, 21.776], [6.959, 7.43, 19.999], [1.864, 7.429, 19.731], [8.711, 0.072, 18.322], [8.651, 2.206, 21.776], [0.915, 0.455, 23.538], [7.537, 7.455, 22.066], [9.521, 5.7, 19.336], [3.724, 7.453, 23.591], [10.122, 9.204, 23.175], [3.061, 7.132, 17.833], [8.65, 9.207, 21.789], [3.396, 5.703, 21.775], [6.418, 10.064, 15.878], [0.878, 2.204, 21.583], [0.19, 3.531, 18.578], [2.201, 9.022, 17.501], [0.87, 5.708, 21.586], [3.402, 2.202, 21.781], [6.165, 3.96, 23.538], [6.093, 2.096, 19.475], [3.724, 0.451, 23.594], [5.94, 9.224, 19.475], [7.852, 0.926, 16.376], [4.969, 0.48, 19.495], [5.85, 1.459, 14.595], [7.538, 0.456, 22.072], [3.836, 5.475, 18.722], [8.649, 5.706, 21.785], [6.164, 7.45, 23.534], [5.96, 5.738, 19.43], [7.535, 3.956, 22.066], [1.003, 9.371, 19.335], [4.87, 2.203, 23.171], [9.826, 7.634, 16.836], [6.124, 2.21, 21.588], [10.386, 2.562, 12.044], [0.914, 7.455, 23.548], [6.125, 9.199, 21.581], [2.286, 3.953, 22.066], [2.287, 0.452, 22.067], [7.517, 8.492, 15.058], [6.368, 4.447, 14.209], [7.922, 3.325, 16.343], [7.79, 7.584, 13.962], [0.159, 0.617, 18.173], [3.085, 10.129, 16.082], [8.142, 2.145, 18.4], [7.189, 5.766, 17.776], [6.046, 9.906, 13.214], [10.463, 3.323, 13.184], [9.611, 5.337, 16.657], [8.059, 6.769, 16.287], [5.887, 6.395, 15.472], [3.622, 4.071, 19.074], [4.74, 8.754, 15.568], [9.4, 3.367, 14.006], [3.531, 0.16, 14.169], [10.412, 6.413, 16.993], [5.747, 4.977, 15.29], [2.309, 1.402, 16.658], [7.441, 2.214, 17.057]]}, "structure_after_r2SCAN": {"cell_angstrom": [10.5, 10.5, 29.0], "elements": "Si O O O O O O Si O Si O O Si O Si Si O O O O O O O Si O Si Si Si O Si O O Si O Si O O O Si Si O O O O O O Si Si O O O O O O Si Si O O O O O Si Si O O O O Si O Si O Si Hf O O Hf O O Hf Hf Hf O O Hf O O Hf O O O O O O Hf Hf O O Hf O O O O O O O O Hf O O Hf O O Hf Hf O O Hf O O O O O O Hf O Hf O O O Hf O O O Hf Hf Hf Hf O O O O O Hf Hf O O O B O Sn O O O B O Sn O B O O O B B O B", "tags": "111010101010111010011001010101100011111010010110000111001101001101000001211112221112221121212212111211121112221221221211222121111212212121212222111111111111111111111", "positions_angstrom": [[4.827, 7.108, 14.885], [2.544, 10.307, 11.322], [3.568, 3.136, 14.426], [4.388, 4.452, 6.285], [2.547, 7.645, 11.954], [7.135, 4.186, 6.218], [2.821, 2.477, 12.009], [8.097, 5.47, 6.593], [8.967, 2.456, 10.083], [2.338, 1.19, 6.029], [6.5, 1.601, 9.974], [5.652, 2.505, 7.662], [5.707, 7.426, 9.857], [7.129, 6.665, 9.955], [6.955, 9.058, 11.975], [0.326, 8.301, 8.654], [10.359, 0.329, 10.21], [5.387, 7.601, 8.263], [7.51, 8.94, 7.196], [7.492, 2.172, 12.324], [3.332, 5.054, 12.454], [2.685, 3.723, 7.997], [7.8, 0.941, 7.787], [10.382, 1.904, 10.54], [9.202, 10.196, 5.641], [7.528, 2.582, 10.785], [0.176, 9.542, 5.972], [2.794, 3.652, 13.116], [9.549, 5.746, 5.893], [3.355, 1.208, 11.203], [8.262, 9.885, 11.507], [5.148, 8.707, 6.001], [6.307, 1.23, 8.434], [0.181, 9.492, 7.586], [1.804, 8.865, 11.204], [4.669, 7.118, 13.288], [9.536, 8.409, 9.647], [4.544, 6.613, 10.648], [7.321, 5.197, 9.321], [5.132, 10.328, 6.257], [7.534, 7.693, 12.606], [1.743, 5.409, 6.057], [5.978, 4.854, 8.499], [1.221, 3.881, 13.408], [0.517, 6.892, 7.864], [3.45, 1.704, 9.669], [3.747, 6.56, 12.062], [0.481, 6.482, 6.29], [0.49, 7.967, 5.504], [2.345, 2.781, 5.572], [3.814, 0.568, 5.712], [5.946, 8.802, 10.74], [1.627, 8.502, 9.624], [7.295, 4.172, 10.56], [2.765, 4.144, 6.427], [6.256, 7.944, 6.932], [5.334, 4.235, 16.099], [1.58, 6.048, 17.431], [8.501, 5.274, 8.169], [4.804, 0.925, 11.875], [6.557, 0.323, 5.594], [7.849, 10.387, 6.525], [5.036, 0.48, 13.381], [0.311, 8.962, 11.881], [1.267, 0.123, 5.4], [0.989, 2.639, 9.643], [5.297, 0.058, 7.883], [2.272, 2.344, 8.743], [1.971, 1.234, 7.613], [5.749, 4.013, 7.108], [7.004, 6.656, 6.313], [9.681, 9.51, 10.839], [10.598, 2.017, 23.002], [7.979, 0.14, 19.786], [5.193, 7.687, 18.487], [1.28, 5.267, 19.34], [10.05, 8.862, 19.118], [4.2, 3.766, 23.429], [2.757, 7.265, 21.907], [5.348, 5.514, 22.995], [7.773, 2.636, 14.227], [7.478, 9.345, 17.47], [6.381, 2.185, 17.269], [10.596, 5.517, 23.011], [6.598, 5.515, 21.41], [6.64, 0.264, 23.376], [9.179, 4.016, 18.037], [2.536, 0.326, 19.738], [9.448, 7.268, 23.437], [3.583, 6.575, 15.738], [9.451, 0.273, 23.437], [3.708, 2.996, 17.859], [9.449, 3.765, 23.432], [5.346, 9.012, 23.001], [2.012, 1.88, 18.483], [1.347, 9.01, 21.425], [5.074, 0.291, 16.575], [4.512, 2.418, 16.062], [2.789, 3.761, 19.772], [1.391, 3.768, 23.375], [5.295, 3.553, 19.575], [8.735, 6.349, 14.149], [7.78, 3.916, 19.631], [3.875, 9.013, 21.613], [7.412, 7.252, 19.829], [2.334, 7.251, 19.595], [9.18, -0.163, 18.207], [9.127, 2.018, 21.613], [1.391, 0.267, 23.375], [8.013, 7.267, 21.904], [9.95, 5.548, 19.143], [4.199, 7.265, 23.428], [10.598, 9.016, 23.012], [3.505, 6.953, 17.693], [9.126, 9.019, 21.626], [3.872, 5.515, 21.612], [6.694, 9.96, 15.682], [1.354, 2.016, 21.42], [0.596, 3.357, 18.459], [2.584, 8.83, 17.401], [1.346, 5.52, 21.424], [3.878, 2.014, 21.619], [6.64, 3.772, 23.376], [6.539, 1.919, 19.299], [4.2, 0.263, 23.432], [6.408, 9.04, 19.307], [8.027, 1.008, 15.833], [5.454, 0.289, 19.371], [5.829, 1.439, 14.453], [8.014, 0.268, 21.909], [4.275, 5.305, 18.59], [9.125, 5.518, 21.622], [6.639, 7.261, 23.371], [6.408, 5.562, 19.257], [8.011, 3.768, 21.904], [1.454, 9.185, 19.22], [5.346, 2.015, 23.008], [10.268, 7.493, 16.619], [6.6, 2.021, 21.425], [10.664, 2.148, 12.096], [1.39, 7.267, 23.385], [6.601, 9.011, 21.418], [2.762, 3.765, 21.903], [2.763, 0.264, 21.904], [7.825, 8.328, 14.955], [6.693, 4.253, 14.132], [8.226, 3.327, 16.27], [8.04, 7.453, 13.83], [0.592, 0.438, 18.097], [3.386, 9.984, 15.998], [8.537, 1.893, 18.104], [7.6, 5.652, 17.598], [6.24, 9.826, 13.264], [10.673, 3.052, 13.14], [10.05, 5.195, 16.489], [8.507, 6.593, 16.098], [6.176, 6.258, 15.26], [4.063, 3.898, 18.944], [5.027, 8.605, 15.493], [9.615, 3.082, 13.955], [3.653, -0.039, 14.067], [10.856, 6.274, 16.828], [6.055, 4.836, 15.162], [2.639, 1.252, 16.568], [7.761, 2.124, 16.847]]}, "run_times": ["melt and quench of 2 cells with the learned potential PET-MAD, 64 runs (165 atoms): 3,891 to 7,274 s each on 4 vCPUs (AMD EPYC).", "r²SCAN relaxation, 127 runs (165 atoms): 132 to 909 s each on 16 vCPUs (AMD EPYC, Intel Xeon).", "HSE06 single point, 4 runs (165 atoms): 714 to 772 s each on 16 vCPUs (Intel Xeon)."]}